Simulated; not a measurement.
{"material": "amorphous SiO₂/largely crystalline HfO₂ with an oxide layer of 50% Po and 50% Ta", "family": "dipole layers between amorphous silica and largely crystalline hafnia", "design": {"dopant": "Po", "codopant": "Ta", "share": 50}, "added_cations_1e14_per_cm2": {"Po": 3.63, "Ta": 3.63}, "method": "Learned potentials made this structure. NEP89 quenched the two films, and PET-MAD relaxed them, and then, with every mass set to 25 u, melted the middle of the stack at 5000 K, held it at 3200 K for 4.5 ps, cooled it to 1400 K in 9 ps and then to 100 K, and relaxed it. r²SCAN at 500 eV (PAW, Γ point, dipole correction) then relaxed it for up to 12 steps, towards 0.12 eV/Å. Atoms tagged 0 stayed where the potentials put them, and those tagged 2 moved as one body. The undoped stacks' and crystalline oxides' values were calculated beforehand in the DFT code, with the same PAW files. A threshold shift is the vacuum step of a blank, which is the same stack with a layer of HfO₂, less this stack's.", "check_against_measurements": "This method missed its check: for six elements, differences between mean shifts were 0.32 V off, where 0.25 was allowed and predicting no change gives 0.44. That supports a large change's direction, and not its size. The other quantities are unchecked. No measured shift was compared for Po.", "limits": "There is no silicon channel, gate metal or fixed charge, and the layer was put at the interface by hand. The potentials have no explicit long-range electrostatics. PET-MAD's energies favour large dipoles more than r²SCAN's do, so it probably exaggerates differences between layers. The slab's free faces can set its gap. The melt's height is fixed by an assumed volume for each oxide, which the added thickness mostly repeats.", "note": "This is one small glass. Its step scatters from glass to glass by 0.6 to 1.2 V, depending on the layer, so only the mean of many is a prediction. A state's shares are as the DFT code divides it among the atoms, and another division would give other shares.", "zero_of_the_shifts": "The blank only adds HfO₂ to HfO₂, which should shift nothing, yet its vacuum step lies 0.26 ± 0.05 V from that of the stack with no layer, for an unknown cause. So the zero of these shifts is unsure by about that much, and those from the blank were mostly more negative than the measured ones.", "threshold_shift_of_all_cells_V": {"mean": -0.796, "standard_error": 0.076, "cells": 125, "mean_from_the_stack_with_no_layer": -0.512}, "r2SCAN": {"vacuum_step_hafnia_less_silica_eV": 0.098, "slab_gap_eV": 1.764, "highest_filled_state_shares": {"O": 0.96, "Si": 0.0, "Hf": 0.04, "Ta": 0.0, "Po": 0.0}, "lowest_empty_state_shares": {"O": 0.44, "Si": 0.03, "Hf": 0.01, "Ta": 0.0, "Po": 0.53}, "threshold_shift_V": -0.645, "largest_force_left_eV_per_angstrom": 0.524, "dopants": {"Po": {"effective_coordination_number": 3.07, "oxygen_bond_angstrom": 2.015, "share_of_its_oxygens_on_Si": 0.33, "share_of_its_oxygens_on_Hf": 0.67}, "Ta": {"effective_coordination_number": 5.21, "oxygen_bond_angstrom": 1.943, "share_of_its_oxygens_on_Si": 0.28, "share_of_its_oxygens_on_Hf": 0.61}}, "Si_O_Si_bridges": 41, "oxygens_on_one_Si": 14, "O_O_bonds": 0}, "structure_from_the_learned_potentials": {"cell_angstrom": [10.5, 10.5, 30.0], "elements": "O O Si Si O O O O O Si O O O Si Si Si O O Si O Si O O Si O Si O Si O O O O O O O Si Si O Si O Si Si Si O O O Si Si O Si O O O O Si O O Si O O O O O O Si O O O O O Si O Hf O O O O Hf Hf Hf O O O O O Hf O Hf O Hf O O O O Hf Hf O O Hf O O O Hf Hf Hf O O O O Hf O O Hf O O Hf Hf O O O O O O O O Hf O Hf O O O O Hf O O O Hf Hf O Hf O O Hf O O Ta Po O Ta O O O Po O Ta O O O Ta O O O Po O O O Po O O O", "tags": "01011100010100111110101100111011011000000010000101000001101110110101001122121222111121212111222212121112122211222112112212211112111212212221121211111111111111111111111111", "positions_angstrom": [[4.548, 9.423, 6.367], [9.828, 3.563, 9.405], [1.286, 8.733, 8.976], [0.454, 2.479, 9.839], [1.864, 0.93, 12.237], [4.204, 9.531, 12.692], [8.358, 1.677, 8.538], [8.595, 7.397, 7.831], [8.01, 4.345, 7.643], [4.47, 6.402, 10.352], [7.079, 8.586, 5.878], [10.32, 1.33, 10.791], [4.397, 6.359, 8.754], [4.321, 5.8, 7.258], [4.492, 9.337, 11.088], [3.132, 8.968, 13.788], [8.711, 8.871, 10.005], [7.66, 5.42, 12.764], [7.481, 6.333, 11.482], [0.946, 1.65, 8.52], [9.282, 7.458, 9.299], [2.76, 8.645, 8.289], [6.008, 1.385, 9.785], [9.117, 2.655, 15.006], [8.089, 6.135, 5.652], [7.242, 4.876, 6.298], [3.857, 0.086, 10.253], [4.39, 1.555, 9.781], [4.646, 0.347, 16.414], [6.336, 0.711, 5.396], [3.893, 7.864, 10.762], [2.788, 3.539, 12.801], [6.229, 2.314, 7.435], [5.487, 4.028, 13.419], [8.991, 2.3, 16.554], [0.662, 1.818, 6.909], [0.393, 9.435, 6.302], [3.767, 2.085, 8.369], [6.037, 2.273, 5.837], [2.039, 2.406, 6.333], [8.977, 3.139, 8.107], [6.831, 1.205, 8.436], [0.688, 0.154, 11.505], [0.237, 0.528, 6.003], [6.647, 10.227, 7.814], [4.456, 2.57, 5.696], [3.451, 2.866, 6.952], [7.558, 9.141, 11.154], [1.895, 8.942, 5.86], [2.975, 3.764, 11.221], [9.952, 2.892, 6.824], [6.951, 3.549, 5.326], [3.434, 4.455, 7.234], [9.718, 8.455, 5.708], [8.378, 7.651, 6.244], [4.145, 2.739, 10.817], [3.891, 2.111, 14.485], [3.227, 8.516, 6.715], [7.678, 10.412, 12.164], [1.625, 3.396, 10.442], [6.174, 4.154, 15.934], [3.613, 6.975, 6.387], [7.286, 6.574, 16.006], [6.021, 6.189, 10.788], [6.135, 9.835, 6.317], [8.685, 6.308, 10.321], [0.512, 7.299, 9.153], [7.654, 7.844, 12.126], [0.296, 9.447, 7.915], [5.799, 5.492, 6.692], [4.032, 3.59, 13.906], [1.22, 9.508, 10.419], [1.602, 0.127, 23.144], [5.437, 8.881, 22.665], [8.214, 1.661, 14.046], [0.234, 0.131, 24.617], [10.223, 0.145, 17.254], [9.439, 1.877, 24.245], [1.602, 7.127, 23.143], [9.439, 8.876, 24.247], [1.993, 3.778, 21.022], [2.028, 9.975, 14.334], [1.574, 0.056, 21.039], [0.734, 4.11, 16.547], [5.482, 7.13, 24.623], [5.107, 4.308, 17.621], [8.294, 0.127, 24.673], [2.777, 5.641, 20.454], [2.714, 1.877, 22.861], [0.458, 2.125, 17.147], [1.474, 8.694, 18.605], [1.792, 1.556, 18.677], [0.235, 7.13, 24.618], [8.294, 3.628, 24.672], [4.186, 8.876, 24.248], [6.851, 7.127, 23.15], [9.996, 7.434, 14.381], [0.187, 5.383, 22.66], [0.624, 8.896, 20.454], [7.962, 1.878, 22.861], [4.849, 9.534, 18.77], [6.901, 7.212, 21.013], [2.048, 1.469, 14.202], [1.602, 3.627, 23.144], [5.648, 8.696, 20.448], [8.293, 7.126, 24.674], [5.482, 0.129, 24.622], [7.963, 5.378, 22.86], [9.401, 9.394, 19.83], [2.265, 1.868, 20.522], [7.965, 8.877, 22.861], [5.483, 3.629, 24.624], [4.186, 5.377, 24.25], [7.157, 8.389, 18.51], [0.654, 5.39, 13.149], [4.187, 1.876, 24.25], [3.688, 1.54, 17.708], [6.699, 3.613, 20.962], [0.188, 8.882, 22.661], [5.436, 5.382, 22.666], [4.379, 4.614, 19.652], [0.234, 3.629, 24.616], [3.042, 3.628, 24.672], [0.202, 2.266, 14.656], [10.326, 3.249, 18.838], [6.167, 1.822, 20.114], [4.381, 7.003, 20.528], [6.851, 0.126, 23.15], [6.397, 10.488, 21.026], [4.066, 1.497, 19.949], [1.539, 7.164, 21.045], [3.042, 0.127, 24.672], [5.986, 5.472, 20.505], [0.187, 1.882, 22.659], [2.715, 8.878, 22.857], [9.23, 6.035, 19.16], [9.438, 5.377, 24.246], [6.85, 3.628, 23.15], [5.436, 1.883, 22.666], [0.07, 5.404, 15.087], [6.664, 5.584, 18.562], [3.041, 7.127, 24.671], [8.466, 10.124, 18.211], [2.714, 5.378, 22.859], [7.396, 10.02, 16.302], [0.058, 4.968, 18.287], [0.433, 7.305, 12.59], [3.462, 5.286, 10.948], [3.512, 6.46, 15.473], [7.712, 1.152, 19.088], [1.627, 6.654, 15.873], [9.516, 5.795, 16.788], [8.561, 10.177, 13.993], [3.329, 4.691, 14.886], [6.649, 5.245, 14.489], [10.259, 9.805, 12.591], [5.239, 6.438, 14.371], [4.279, 6.248, 17.089], [8.048, 6.752, 17.724], [1.708, 5.624, 18.817], [2.064, 1.249, 16.265], [9.402, 8.251, 17.287], [5.547, 9.145, 16.836], [5.593, 2.456, 18.256], [6.047, 9.238, 10.606], [3.806, 8.404, 15.16], [0.776, 8.874, 16.748], [3.426, 3.394, 17.257], [2.394, 7.612, 13.206], [8.836, 4.224, 14.691]]}, "structure_after_r2SCAN": {"cell_angstrom": [10.5, 10.5, 30.0], "elements": "O O Si Si O O O O O Si O O O Si Si Si O O Si O Si O O Si O Si O Si O O O O O O O Si Si O Si O Si Si Si O O O Si Si O Si O O O O Si O O Si O O O O O O Si O O O O O Si O Hf O O O O Hf Hf Hf O O O O O Hf O Hf O Hf O O O O Hf Hf O O Hf O O O Hf Hf Hf O O O O Hf O O Hf O O Hf Hf O O O O O O O O Hf O Hf O O O O Hf O O O Hf Hf O Hf O O Hf O O Ta Po O Ta O O O Po O Ta O O O Ta O O O Po O O O Po O O O", "tags": "01011100010100111110101100111011011000000010000101000001101110110101001122121222111121212111222212121112122211222112112212211112111212212221121211111111111111111111111111", "positions_angstrom": [[4.548, 9.423, 6.367], [9.858, 3.526, 9.414], [1.286, 8.733, 8.976], [0.515, 2.476, 9.875], [2.11, 0.839, 12.249], [4.507, 9.494, 12.687], [8.358, 1.677, 8.538], [8.595, 7.397, 7.831], [8.01, 4.345, 7.643], [4.55, 6.386, 10.356], [7.079, 8.586, 5.878], [10.48, 1.307, 10.867], [4.397, 6.359, 8.754], [4.321, 5.8, 7.258], [4.648, 9.353, 11.065], [3.466, 8.862, 13.793], [8.812, 8.853, 10.026], [8.059, 5.349, 12.655], [7.582, 6.265, 11.457], [0.946, 1.65, 8.52], [9.311, 7.448, 9.28], [2.76, 8.645, 8.289], [6.045, 1.409, 9.791], [9.85, 2.626, 14.794], [8.089, 6.135, 5.652], [7.242, 4.876, 6.298], [3.945, 0.098, 10.269], [4.43, 1.576, 9.768], [5.098, 0.006, 16.407], [6.336, 0.711, 5.396], [4.058, 7.887, 10.718], [3.217, 3.398, 12.833], [6.229, 2.314, 7.435], [6.01, 3.965, 13.355], [9.819, 2.003, 16.266], [0.662, 1.818, 6.909], [0.393, 9.435, 6.302], [3.767, 2.085, 8.369], [6.037, 2.273, 5.837], [2.039, 2.406, 6.333], [8.977, 3.139, 8.107], [6.831, 1.205, 8.436], [0.892, 0.135, 11.53], [0.237, 0.528, 6.003], [6.647, 10.227, 7.814], [4.456, 2.57, 5.696], [3.451, 2.866, 6.952], [7.656, 9.096, 11.165], [1.895, 8.942, 5.86], [3.062, 3.783, 11.272], [9.952, 2.892, 6.824], [6.951, 3.549, 5.326], [3.434, 4.455, 7.234], [9.718, 8.455, 5.708], [8.378, 7.651, 6.244], [4.234, 2.842, 10.7], [4.488, 1.934, 14.314], [3.227, 8.516, 6.715], [7.863, 10.333, 12.208], [1.678, 3.385, 10.541], [6.846, 3.825, 15.826], [3.613, 6.975, 6.387], [7.98, 6.281, 15.983], [6.084, 6.091, 10.826], [6.135, 9.835, 6.317], [8.711, 6.279, 10.241], [0.512, 7.299, 9.153], [7.682, 7.78, 12.106], [0.296, 9.447, 7.915], [5.799, 5.492, 6.692], [4.583, 3.46, 13.824], [1.307, 9.492, 10.41], [2.612, -0.202, 23.106], [6.446, 8.552, 22.627], [9.073, 1.583, 13.768], [1.243, -0.198, 24.579], [10.939, -0.144, 17.364], [10.449, 1.547, 24.206], [2.611, 6.798, 23.105], [10.449, 8.546, 24.209], [2.911, 3.464, 20.985], [2.439, 9.936, 14.387], [2.514, -0.33, 20.986], [1.496, 3.818, 16.653], [6.492, 6.801, 24.585], [5.944, 4.022, 17.618], [9.303, -0.203, 24.634], [3.684, 5.314, 20.431], [3.723, 1.548, 22.822], [1.062, 1.854, 17.328], [2.225, 8.348, 18.52], [2.58, 1.288, 18.687], [1.244, 6.8, 24.58], [9.303, 3.298, 24.633], [5.196, 8.546, 24.21], [7.86, 6.798, 23.111], [10.529, 7.126, 14.412], [1.196, 5.054, 22.622], [1.491, 8.554, 20.446], [8.971, 1.548, 22.823], [5.714, 9.363, 18.82], [7.849, 6.87, 20.981], [2.58, 1.46, 14.165], [2.611, 3.298, 23.105], [6.563, 8.358, 20.438], [9.303, 6.797, 24.636], [6.492, -0.2, 24.584], [8.972, 5.049, 22.822], [10.233, 9.076, 19.879], [3.096, 1.538, 20.545], [8.974, 8.547, 22.823], [6.492, 3.3, 24.585], [5.195, 5.047, 24.211], [7.894, 8.039, 18.548], [1.271, 5.2, 13.041], [5.196, 1.546, 24.212], [4.442, 1.353, 17.72], [7.622, 3.274, 20.908], [1.197, 8.552, 22.622], [6.445, 5.052, 22.628], [5.292, 4.304, 19.634], [1.243, 3.299, 24.578], [4.051, 3.299, 24.633], [0.927, 2.781, 14.323], [11.038, 3.079, 18.933], [7.038, 1.506, 20.086], [5.32, 6.681, 20.497], [7.861, -0.203, 23.112], [7.372, 10.169, 20.945], [4.893, 1.272, 19.932], [2.503, 6.869, 21.002], [4.051, -0.203, 24.634], [6.916, 5.143, 20.499], [1.196, 1.553, 22.62], [3.725, 8.548, 22.819], [10.094, 5.921, 19.131], [10.448, 5.048, 24.207], [7.86, 3.298, 23.111], [6.445, 1.553, 22.627], [0.888, 5.022, 15.074], [7.554, 5.218, 18.52], [4.05, 6.798, 24.632], [9.2, 9.783, 18.333], [3.724, 5.048, 22.821], [7.953, 9.857, 16.475], [0.886, 4.764, 18.313], [0.786, 7.055, 12.596], [3.493, 5.328, 10.996], [4.236, 6.255, 15.531], [8.635, 0.994, 19.029], [2.265, 6.405, 15.865], [10.285, 5.479, 16.766], [8.921, 10.125, 13.888], [3.882, 4.529, 14.852], [7.329, 5.038, 14.51], [10.521, 9.741, 12.65], [5.884, 6.301, 14.484], [5.019, 5.988, 17.133], [8.833, 6.467, 17.688], [2.576, 5.324, 18.817], [2.567, 1.292, 16.18], [10.055, 8.019, 17.184], [6.201, 8.935, 16.904], [6.38, 2.136, 18.192], [6.193, 9.294, 10.548], [4.201, 8.188, 15.082], [1.443, 8.582, 16.722], [4.247, 3.182, 17.197], [2.671, 7.622, 13.082], [9.337, 4.168, 14.637]]}, "run_times": ["melt and quench of 2 cells with the learned potential PET-MAD, 64 runs (170 atoms): 2,126 to 9,686 s each on 4 vCPUs (AMD EPYC, Intel Xeon).", "r²SCAN relaxation, 126 runs (170 atoms): 477 to 2,727 s each on 16 vCPUs (AMD EPYC, Intel Xeon).", "HSE06 single point, 4 runs (170 atoms): 732 to 1,342 s each on 16 vCPUs (AMD EPYC, Intel Xeon)."]}